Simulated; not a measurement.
{"formula": "CdZn3Se4", "space_group": "P-4m2", "property": "band gap under pressure", "method": {"name": "r²SCAN+rVV10, from cells of slightly less and more volume with the shape and atoms relaxed, at 0 K", "program": "dft", "known_error": "In our tests of r²SCAN on nine mostly stiff crystals without moments, the gap's dE/d ln V was on average 1.0 eV from the measured one and its dE/dP 7 meV per GPa, though a soft crystal's error per GPa can be many times that."}, "notes": ["The remaining notes are on the crystal's structure and ground state.", "The gap in r²SCAN+rVV10 is typically 20 to 30% too narrow, by our tests."], "structure": {"cell": {"a": 4.051, "c": 11.604}, "sites": [["Cd", "1a", 0, 0, 0], ["Zn", "1d", 0, 0, 0.5], ["Zn", "2f", 0.5, 0.5, 0.2616], ["Se", "2g", 0, 0.5, 0.1432], ["Se", "2g", 0, 0.5, 0.6192]], "relaxed_in": "r²SCAN+rVV10", "starting_structure": "a calculated one from the Alexandria database"}, "values": {"gap_slope_with_pressure_meV_per_GPa": 54.1, "gap_slope_with_log_volume_eV": -3.47, "least_direct_gap_slope_with_log_volume_eV": -3.47, "hydrostatic_bulk_modulus_GPa": 64.1}, "ground_state": {"method": "r²SCAN+rVV10", "program": "dft", "energy_above_hull_meV_per_atom": 10, "band_gap_eV": 1.54, "magnetic_order": "none"}, "notes_on_the_results": {"notes": ["With 2% less and more volume (steps of 0.02 in ln V), and the shape and atoms relaxed, the pressure changes by +1.34 and −1.23 GPa, which is a bulk modulus of 64.1 GPa. Each 1% of volume changes a by 0.35% and c by 0.30%.", "The r²SCAN+rVV10 gap changes by +70 meV when squeezed and by −69 meV when stretched, so dE/d ln V is −3.47 eV and dE/dP is 54.1 meV per GPa.", "The gap stays direct, so the least direct gap has nearly the same slope."]}, "run_times": {"this_property": ["r²SCAN+rVV10 relaxation in a fixed cell, 5 runs (8 atoms, 196 k-points): from 8 s (1 step) to 13 s (3 steps) on 16 vCPUs (AMD EPYC), summing to 48 s.", "r²SCAN+rVV10 single point with band energies, 3 runs (8 atoms, 50 k-points, bands at 30 k-points): 11 to 12 s each on 4 vCPUs (AMD EPYC), summing to 35 s.", "Together these used 15 vCPU-minutes."]}}